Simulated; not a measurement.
{"formula": "C16H16N2OS", "space_group": "P-1", "property": "relaxed structure and formation energy", "method": {"name": "r²SCAN+rVV10", "program": "dft", "known_error": "On molecular and organic crystals with hydrogen in our tests, none with a Hubbard U, it put 14 formation energies 0.1 eV per atom below their measured enthalpies, and made volumes 5% too small, on average. Its competing phases and elements may have used any of our builds. Put on one zero, their energies agreed within 0.13 meV per atom in nine of ten, but about one magnetic run in fifty ended in another state."}, "notes": ["The hull is built from a list of measured and predicted phases of these elements, in the same method. Most of those were relaxed by a learned potential and then loosely by DFT, which in a few left the potential's cell as it was.", "The formation energy leaves out zero-point energy, which matters with so much hydrogen, and in our tests those of compounds rich in N–H bonds lay 0.06 to 0.19 eV per atom below their measured enthalpies.", "The cohesive energy is relative to free atoms, and not to free molecules.", "An organic compound can lie far above the hull and still keep, since its bonds change only over high barriers.", "The groups are judged by their atoms' distances, and leave out bonds to metals.", "A label such as C1 counts that element's sites, in the structure's order.", "The formation energy is relative to graphite, H₂ molecules, O₂ molecules, N₂ molecules and orthorhombic S₈.", "Our list of phases has no other structure of this formula, so none was compared.", "In a crystal of molecules, the gap in r²SCAN+rVV10 was typically 35 to 45% narrower than by G₀W₀ in our tests."], "values": {"formation_energy_eV_per_atom": -0.102, "energy_above_hull_meV_per_atom": 155, "cohesive_energy_eV_per_atom": 5.0, "band_gap_eV": 2.77, "gap_is_direct": false, "least_direct_gap_eV": 2.79, "density_g_per_cm3": 1.35, "volume_Å3_per_atom": 9.69, "magnetic_order": "none", "covalent_groups_of_non_metals_per_formula_unit": {"C16H16N2OS": 1}, "dimensions_of_bonding": 0, "is_polar": false, "nearest_neighbours_Å": {"H–N": 1.02, "C–H": 1.08, "C–O": 1.23, "C–N": 1.33, "C–C": 1.39, "C–S": 1.68}, "neighbours": {"C1": "1 O at 1.23 Å, 1 N at 1.39 Å and 1 C at 1.48 Å", "C2, C7 and C14": "3 C at 1.39 to 1.50 Å", "C3, C6, C9, C10, C11, C12, C13 and C16": "1 H at 1.08 to 1.09 Å and 2 C at 1.39 to 1.40 Å (C–C–C 120 to 122°)", "C4": "2 N at 1.33 and 1.38 Å (117° apart) and 1 S at 1.68 Å", "C5 and C8": "3 H at 1.09 Å and 1 C at 1.49 to 1.50 Å", "C15": "2 C at 1.39 and 1.40 Å and 1 N at 1.43 Å", "H1": "1 N at 1.02 Å, facing 1 S at 2.44 Å (N–H···S 167°)", "H2, H3, H4, H5, H6, H7, H8, H9, H11, H12, H13, H14, H15 and H16": "1 C at 1.08 to 1.09 Å", "H10": "1 N at 1.02 Å, facing 1 O at 1.80 Å (N–H···O 135°)", "O": "1 C at 1.23 Å", "N1 and N2": "1 H at 1.02 Å and 2 C at 1.33 to 1.43 Å (C–N–C 124 to 127°)", "S": "1 C at 1.68 Å"}, "lowest_mixture_of_other_formulas": [{"formula": "C", "share_of_atoms": 0.403}, {"formula": "(NH4)2S", "space_group": "Fm-3m", "share_of_atoms": 0.306, "formation_energy_eV_per_atom": -0.377, "structure_is_from": "OQMD"}, {"formula": "CH4", "space_group": "I-43m", "share_of_atoms": 0.208, "formation_energy_eV_per_atom": -0.258, "structure_is_from": "the Materials Project"}, {"formula": "H2O", "space_group": "R-3", "share_of_atoms": 0.083, "formation_energy_eV_per_atom": -1.067, "structure_is_from": "the Materials Project"}], "energy_above_that_mixture_meV_per_atom": 155}, "structure": {"cell": {"a": 7.838, "b": 9.011, "c": 10.621, "alpha": 86, "beta": 71.1, "gamma": 79.41}, "sites": [["C", "2i", 0.0091, 0.1853, 0.2787], ["C", "2i", 0.1166, 0.8955, 0.6164], ["C", "2i", 0.1218, 0.0479, 0.6272], ["C", "2i", 0.1895, 0.1743, 0.0385], ["C", "2i", 0.2166, 0.5013, 0.8483], ["C", "2i", 0.2272, 0.8172, 0.5013], ["C", "2i", 0.2394, 0.1231, 0.5271], ["C", "2i", 0.2435, 0.2864, 0.542], ["C", "2i", 0.2453, 0.6869, 0.1331], ["C", "2i", 0.2661, 0.5849, 0.2336], ["C", "2i", 0.3438, 0.8914, 0.4001], ["C", "2i", 0.3506, 0.0425, 0.4136], ["C", "2i", 0.399, 0.7301, 0.04], ["C", "2i", 0.403, 0.4333, 0.8538], ["C", "2i", 0.4277, 0.3289, 0.9528], ["C", "2i", 0.4404, 0.5257, 0.2391], ["H", "2i", -0.0072, 0.0507, 0.1329], ["H", "2i", 0.0298, 0.1111, 0.713], ["H", "2i", 0.1106, 0.7333, 0.1262], ["H", "2i", 0.1687, 0.3571, 0.4824], ["H", "2i", 0.1316, 0.4152, 0.8578], ["H", "2i", 0.1472, 0.5503, 0.3069], ["H", "2i", 0.1459, 0.581, 0.9295], ["H", "2i", 0.1816, 0.3204, 0.6457], ["H", "2i", 0.2203, 0.6995, 0.4926], ["H", "2i", 0.2338, 0.3269, 0.1475], ["H", "2i", 0.2259, 0.5616, 0.7544], ["H", "2i", 0.3841, 0.3076, 0.5088], ["H", "2i", 0.3851, 0.8113, 0.9621], ["H", "2i", 0.4319, 0.8318, 0.3108], ["H", "2i", 0.445, 0.0983, 0.3345], ["H", "2i", 0.4567, 0.4452, 0.3169], ["O", "2i", 0.0633, 0.2965, 0.3027], ["N", "2i", 0.0605, 0.1294, 0.151], ["N", "2i", 0.2743, 0.2841, 0.0535], ["S", "2i", 0.2316, 0.0909, 0.8924]], "relaxed_in": "r²SCAN+rVV10", "before_relaxation": {"source": "a measured one from the Crystallography Open Database", "space_group": "P-1", "cell": {"a": 7.843, "b": 9.375, "c": 10.643, "alpha": 86.68, "beta": 71.39, "gamma": 81.04}, "sites": [["C", "2i", 0.0048, 0.1918, 0.2735], ["C", "2i", 0.1197, 0.8869, 0.6193], ["C", "2i", 0.1206, 0.0344, 0.6264], ["C", "2i", 0.1882, 0.1779, 0.0349], ["C", "2i", 0.2278, 0.4928, 0.8503], ["C", "2i", 0.2311, 0.8116, 0.5071], ["C", "2i", 0.2359, 0.1071, 0.5245], ["C", "2i", 0.2376, 0.2659, 0.5368], ["C", "2i", 0.2452, 0.6871, 0.1362], ["C", "2i", 0.2688, 0.5873, 0.2286], ["C", "2i", 0.3446, 0.8829, 0.4043], ["C", "2i", 0.3462, 0.0292, 0.4145], ["C", "2i", 0.3987, 0.7323, 0.0455], ["C", "2i", 0.4046, 0.4292, 0.8555], ["C", "2i", 0.4294, 0.3276, 0.9482], ["C", "2i", 0.433, 0.5262, 0.238], ["H", "2i", 0.0007, 0.0657, 0.1377], ["H", "2i", 0.0413, 0.0864, 0.702], ["H", "2i", 0.1269, 0.7252, 0.1335], ["H", "2i", 0.138, 0.3214, 0.51], ["H", "2i", 0.1515, 0.4169, 0.8597], ["H", "2i", 0.1632, 0.558, 0.2912], ["H", "2i", 0.1712, 0.5621, 0.9225], ["H", "2i", 0.2221, 0.2879, 0.629], ["H", "2i", 0.2294, 0.7111, 0.5008], ["H", "2i", 0.2319, 0.3319, 0.1247], ["H", "2i", 0.2401, 0.5427, 0.765], ["H", "2i", 0.3539, 0.2919, 0.4793], ["H", "2i", 0.387, 0.803, 0.98], ["H", "2i", 0.421, 0.8319, 0.3273], ["H", "2i", 0.4252, 0.0774, 0.3439], ["H", "2i", 0.4412, 0.4557, 0.3044], ["O", "2i", 0.0573, 0.3014, 0.2962], ["N", "2i", 0.0571, 0.1362, 0.1479], ["N", "2i", 0.2731, 0.2846, 0.0494], ["S", "2i", 0.2324, 0.0922, 0.8921]]}}, "measured": ["Measured at 120 K: a = 7.843 Å, b = 9.375 Å, c = 10.643 Å, α = 86.68°, β = 71.39° and γ = 81.04° (Acta Crystallographica E, 2007; COD 2212659). The relaxed volume is 4.8% smaller. In the measured cell, the relaxed fractional coordinates put every atom but H within 0.22 Å of its measured place, and every H within 0.49 Å. A measured place of H is often rough, above all where it was found with X-rays, which hardly see H and put it too near the atom that it is bonded to."], "notes_on_the_results": {"notes": ["DFT reaches this structure both by itself and after a learned potential has taken the relaxation's first steps. No distortion of lower symmetry was looked for, except any that an order of spins or orbitals brings, so the crystal may be unstable against one.", "The strongest bonds, judged by their lengths, form separate C₁₆H₁₆ON₂S groups, and the shortest contact between those is H–H at 2.15 Å. Between atoms other than H it is C–O at 3.21 Å.", "No moments survive from a start with parallel spins.", "The band gap is indirect, from the zone-boundary point k = (0, 0.5, 0) to the zone-boundary point k = (0.5, 0, 0.5). The least direct gap lies at the zone-boundary point k = (0.5, 0, 0.5). Here k is in the reciprocal axes of the conventional cell."]}, "run_times": {"relaxation_and_ground_state": ["The learned potential PET-MAD, first guess at the structure, which DFT may not use (72 atoms): 57 s on 4 vCPUs (AMD EPYC).", "r²SCAN+rVV10 single point, 2 runs (72 atoms, 12 k-points, spin-polarised): 11 to 22 s each on 16 vCPUs.", "r²SCAN+rVV10 relaxation, 4 runs (72 atoms): from 22 s (18 k-points, 2 steps) to 69 s (12 k-points, 14 steps) on 16 vCPUs (Intel Xeon), summing to 2.7 min.", "r²SCAN+rVV10 single point with band energies, 2 runs (72 atoms, 18 k-points): 23 s (bands at 95 k-points) and 44 s (bands at 55 k-points) on 16 vCPUs.", "Together these used 74 vCPU-minutes."]}}